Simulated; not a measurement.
{"formula": "CaSc2MoO6", "space_group": "P1", "property": "orbital make-up of the electronic states", "method": {"name": "r²SCAN+U (U = 2.7 eV on Mo), with Löwdin's projections of the states", "program": "our DFT code", "known_error": "In our tests on eleven compounds of Cr to Ni, VASP's U, which acts on other orbitals than our DFT code's, gave the d states 1 to 9 points more of the valence edge, in one made the lowest empty state another band's, and moved the d states' centre up by up to 0.4 eV and the anion's p down by up to 0.6 in the five where those were compared, while another choice of orbitals often changes a share by 10 to 60% of itself."}, "notes": ["Our DFT code projects the states on free atoms' orbitals, made orthogonal by Löwdin's method, and our own script averages over energy, so counts and shares are approximate.", "A shell's centre is the mean energy of the middle 80% of its filled states, over all its element's atoms, and its marks are the means around their 10% and 90% points. Its count includes its share of the bonds, so a formally empty shell has one too.", "What a shell has below the lowest energy that is counted, as in the 2s bands of N, O and F, is left out, so its count can be short.", "Energies are from the valence-band top, and states are counted down to −12 eV. A shell may have gaps between its marks, so its centre is a mean and needn't be a level. Weight in a distant band can pull a mark far out, and the centre too.", "The U lowers the filled states of the shell that it acts on and raises the empty ones, so these figures depend on its size.", "The shares of the highest filled and the lowest empty state are means over any states that are degenerate with them. Those within 0.3 eV can differ, since a flatter band nearby can outweigh that state.", "The rest of the states lies in shells that aren't named, such as most elements' outer s, or in no orbital, as between the atoms. Most metals' empty p shells aren't projected on, so their neighbours' counts and shares take in part of that weight.", "The empty d shell of Ca is projected on for the shares, and not for the counts.", "The d shells of Ca and Sc are wide enough to take in part of the neighbours' states, so their weight in the filled states can be too high.", "The remaining notes are on the crystal's structure and ground state.", "The gap in r²SCAN+U may be too narrow, but a U on Mo or W can also open a gap in a crystal that is really a metal.", "r²SCAN+U can choose the wrong magnetic order, or give one to a crystal that really has none."], "caution": "The crystal's structure or ground state is in some doubt; see the notes after the results.", "structure": {"cell": {"a": 5.402, "b": 5.411, "c": 5.706, "alpha": 90.46, "beta": 117.46, "gamma": 119.41}, "sites": [["Ca", "1a", 0, 0, 0], ["Sc", "1a", 0.5546, 0.2761, 0.827], ["Sc", "1a", 0.5669, 0.7886, 0.3512], ["Mo", "1a", 0.9635, 0.4772, 0.444], ["O", "1a", 0.0735, 0.4322, 0.1578], ["O", "1a", 0.0816, 0.2066, 0.6329], ["O", "1a", 0.4554, 0.8895, 0.6401], ["O", "1a", 0.5085, 0.0829, 0.1515], ["O", "1a", 0.7372, 0.6491, 0.1602], ["O", "1a", 0.7655, 0.5666, 0.6336]], "relaxed_in": "r²SCAN+U (U = 2.7 eV on Mo)", "starting_structure": "a calculated one from the Alexandria database"}, "values": {"filled_shells": {"Sc 3d": {"electrons_per_atom": 1.2, "centre_eV": -3.73, "lower_mark_eV": -5.1, "upper_mark_eV": -2.0}, "Mo 4d": {"electrons_per_atom": 3.7, "centre_eV": -3.55, "lower_mark_eV": -5.6, "upper_mark_eV": -0.1}, "O 2p": {"electrons_per_atom": 5.0, "centre_eV": -3.27, "lower_mark_eV": -5.0, "upper_mark_eV": -1.9}}, "shares_within_0.3_eV_of_the_valence_band_top_percent": {"Mo 4d": 52, "O 2p": 39, "Sc 3d": 4, "Ca 3d": 1, "the rest": 4}, "shares_within_0.3_eV_of_the_conduction_band_bottom_percent": {"Mo 4d": 68, "O 2p": 20, "Sc 3d": 7, "Ca 3d": 1, "the rest": 4}, "shares_of_the_highest_filled_state_percent": {"Mo 4d": 50, "O 2p": 43, "Sc 3d": 3, "Ca 3d": 1, "the rest": 3}, "shares_of_the_lowest_empty_state_percent": {"Mo 4d": 67, "O 2p": 18, "Sc 3d": 9, "Ca 3d": 3, "the rest": 4}}, "ground_state": {"method": "r²SCAN+U", "program": "our DFT code", "energy_above_hull_meV_per_atom": 74, "magnetic_order": "antiferromagnetic"}, "notes_on_the_results": {"notes": ["The remaining notes are on the crystal's structure and ground state.", "The electrons with a U may settle in several states, and this is the lowest that a search found in this cell."]}, "run_times": {"this_property": ["Our DFT code, r²SCAN+U single point with density of states, 2 runs (20 atoms, 100 k-points, 700-point k-mesh for the density of states, spin-polarised): 3.9 to 4.1 min each on 16 vCPUs (AMD EPYC).", "Of these, the runs added for the analysis of the shells (methods run: r²SCAN+U) used 62 vCPU-minutes.", "Of these, the runs added for the analysis of the band edges (methods run: r²SCAN+U) used 65 vCPU-minutes.", "A calculation may also rest on runs that weren't added for it."]}}